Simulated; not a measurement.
{"formula": "AgTaF6", "space_group": "P4_2/mcm", "property": "relaxed structure and formation energy", "method": {"name": "r²SCAN", "program": "dft", "known_error": "On oxides and halides in our tests, it missed measured formation enthalpies by 0.07 eV per atom and volumes by 1% on average. Its competing phases and elements may have used any of our builds. Put on one zero, their energies agreed within 0.13 meV per atom in nine of ten, but about one magnetic run in fifty ended in another state."}, "notes": ["A learned potential took the relaxation's first steps, and DFT finished it. No distortion of lower symmetry was looked for, except any that an order of spins or orbitals brings, so the crystal may be unstable against one.", "The values with spin–orbit coupling rest on a further run, with no atom moved. All the others leave it out.", "The hull is built from a list of measured and predicted phases of these elements, in the same method. Most of those were relaxed by a learned potential and then loosely by DFT, which in a few left the potential's cell as it was.", "In our tests the cohesive energies of 22 transition metals missed by 0.4 eV per atom on average, and a compound carries its elements' errors in proportion.", "A label such as F1 counts that element's sites, in the structure's order.", "The formation energy is relative to fcc Ag, bcc Ta and F₂ molecules.", "r²SCAN puts Cu's and Ag's filled d levels too high, so such a compound's gap is typically 1 to 2 eV too narrow, and can close.", "With spin–orbit coupling a gap in r²SCAN is usually too narrow, so it needn't be nearer the real one than the gap without."], "values": {"formation_energy_eV_per_atom": -2.966, "energy_above_hull_meV_per_atom": 0, "cohesive_energy_eV_per_atom": 4.98, "band_gap_eV": 3.96, "gap_is_direct": false, "least_direct_gap_eV": 3.98, "density_g_per_cm3": 5.69, "volume_Å3_per_atom": 14.7, "magnetic_order": "none", "formation_energy_with_spin_orbit_eV_per_atom": -2.963, "band_gap_with_spin_orbit_eV": 3.83, "least_direct_gap_with_spin_orbit_eV": 3.84, "dimensions_of_bonding": 3, "is_polar": false, "nearest_neighbours_Å": {"Ta–F": 1.91, "Ag–F": 2.4}, "neighbours": {"Ag": "8 F (4 at 2.40 and 4 at 2.86 Å) [distorted AgF₈ triangular dodecahedron]", "Ta": "6 F at 1.91 Å [TaF₆ octahedron]", "F1": "1 Ta at 1.91 Å and 2 Ag at 2.86 Å", "F2": "1 Ta at 1.91 Å and 1 Ag at 2.40 Å (Ta–F–Ag 160°)"}, "lowest_mixture_of_other_formulas": [{"formula": "TaF5", "space_group": "C2/m", "share_of_atoms": 0.5, "formation_energy_eV_per_atom": -3.468, "structure_is_from": "the Materials Project"}, {"formula": "Ag3TaF8", "space_group": "C2/c", "share_of_atoms": 0.5, "formation_energy_eV_per_atom": -2.383, "structure_is_by_analogy": true}], "energy_above_that_mixture_meV_per_atom": -41}, "measured": ["Measured at an unlisted temperature: a = 4.995 Å and c = 9.605 Å (Matsumoto et al., Journal of Fluorine Chemistry, 2001; COD 1509333). The relaxed volume is 1.9% smaller. In the measured cell, the relaxed fractional coordinates put every atom within 0.08 Å of its measured place.", "Measured: volume 14.98 Å³/atom (diffraction)."], "structure": {"cell": {"a": 5.009, "c": 9.374}, "sites": [["Ag", "2b", 0, 0, 0.25], ["Ta", "2c", 0.5, 0.5, 0], ["F", "4i", 0.2303, 0.2303, 0], ["F", "8o", 0.308, 0.308, 0.3574]], "relaxed_in": "r²SCAN", "before_relaxation": {"source": "a measured one from the Crystallography Open Database", "space_group": "P4_2/mcm", "cell": {"a": 4.995, "c": 9.605}, "sites": [["Ag", "2b", 0, 0, 0.25], ["Ta", "2c", 0.5, 0.5, 0], ["F", "4i", 0.233, 0.233, 0], ["F", "8o", 0.312, 0.312, 0.365]]}}, "notes_on_the_results": {"notes": ["Through its 8 F, Ag shares edges with 2 Ag, and corners with 8 Ta. Through its 6 F, Ta shares corners with 8 Ag.", "Another structure of this formula, one from Alexandria in space group P-31c, lies 6 meV per atom above the crystal.", "The relaxed crystal is itself among the listed phases, one from the Materials Project, and the Materials Project or the COD lists a sample in its space group.", "No moments survive from a start with parallel spins.", "The band gap is indirect, from M to Γ. The least direct gap lies at Γ."]}, "run_times": {"relaxation_and_ground_state": ["r²SCAN single point, 3 runs (16 atoms): from 6 s (36 k-points) to 11 s (192 k-points) on 4 vCPUs (AMD EPYC), summing to 27 s.", "r²SCAN relaxation (16 atoms, 75 k-points, 5 steps): 10 s on 4 vCPUs (AMD EPYC).", "r²SCAN single point with band energies, 2 runs (16 atoms, 75 k-points): 7 s (bands at 6 k-points) and 10 s (bands at 45 k-points) on 4 vCPUs (AMD EPYC).", "r²SCAN+SOC single point with band energies, 2 runs (16 atoms, 36 k-points): 6 s (bands at 9 k-points) and 9 s (with a search for the band edges over many further k-points) on 16 vCPUs (AMD EPYC).", "Together these used 7.6 vCPU-minutes."]}}